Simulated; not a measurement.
{"formula": "Hf2SnC", "space_group": "P6_3/mmc", "property": "the elastic constants, and the bulk, shear and Young's moduli, in a hybrid", "method": {"name": "small strains in a hybrid, starting from the crystal as relaxed in B3LYP", "program": "dft", "run_in": "B3LYP", "as_run": ["The DFT code strained the relaxed crystal in B3LYP. Its stresses are corrected for a coarse k-mesh by runs of r²SCAN. r²SCAN has next to no gap there, so that correction is rough. With unscreened exchange a metal's shear constants may be further off."], "in_general": "The crystal is strained slightly along each independent direction, in the hybrid that relaxed it and its own magnetic order. Each cell's atoms are relaxed on a coarse k-mesh, and r²SCAN's change of stress on a fine one corrects for that, except in a magnetic or correlated insulator, or where a strain nearly closes r²SCAN's gap. The moduli are Hill's means at 0 K. The DFT code relaxes the crystal and each strained cell's atoms, and gives the stresses. Our own scripts combine them and fit the constants.", "caveats": ["Those differ slightly, which adds to the error of any difference between the runs, and can by itself fail a check."]}, "caution": "Some of these results are doubtful; see the notes after them.", "values": {"bulk_modulus_in_GPa": 136, "shear_modulus_in_GPa": 77, "Young's_modulus_in_GPa": 195}, "structure": {"cell": {"a": 3.371, "c": 14.551}, "sites": [["Hf", "4f", "1/3", "2/3", 0.5836], ["Sn", "2c", "1/3", "2/3", 0.25], ["C", "2a", 0, 0, 0]], "relaxed_in": "B3LYP", "starting_structure": "a calculated one from the Materials Project"}, "notes_on_the_results": {"notes": ["The DFT code strained the relaxed crystal in B3LYP. Its stresses are corrected for a coarse k-mesh by runs of r²SCAN. r²SCAN has next to no gap there, so that correction is rough. With unscreened exchange a metal's shear constants may be further off.", "Elastic constants in GPa (atoms relaxed under strains of about 2%, x along a and y in the plane of a and b): C₁₁ = 235, C₁₂ = 85.3, C₁₃ = 85.5, C₃₃ = 243, C₄₄ = 79.9.", "A polycrystal, by Hill's mean: bulk modulus 136 GPa, shear modulus 77.2 GPa, Young's modulus 195 GPa, Poisson's ratio 0.26.", "With 128 k-points on the coarse mesh in place of 98, the bulk and shear moduli are 135 and 78.6 GPa, and single strains' stiffnesses move by up to 11%.", "Held at the hybrid's lattice and not its own, and with its atoms relaxed, r²SCAN gives a bulk modulus of 127 GPa and a shear modulus of 86.0 GPa."], "on_the_method": {"caveats": ["With 128 k-points on the coarse mesh in place of 98, the bulk and shear moduli are 135 and 78.6 GPa, and single strains' stiffnesses move by up to 11%."]}}, "run_times": {"this_calculation": ["r²SCAN relaxation in a fixed cell for the elastic constants, 5 runs (8 atoms, 2,000 k-points): from 31 s (3 steps) to 2.0 min (4 steps) on 16 vCPUs, summing to 5.8 min.", "B3LYP relaxation in a fixed cell for the elastic constants, 4 runs (8 atoms, 98 k-points): from 2.3 min (4 steps) to 3.8 min (6 steps) on 16 vCPUs, summing to 12 min.", "r²SCAN single point for the elastic constants, 8 runs (8 atoms): from 4 s (98 k-points) to 8 s (128 k-points) on 4 vCPUs (AMD EPYC), summing to 48 s.", "r²SCAN single point for the elastic constants, 2 runs (8 atoms, 2,000 k-points): 16 to 17 s each on 4 vCPUs (AMD EPYC).", "r²SCAN single point for the elastic constants, 2 runs (8 atoms, 2,000 k-points): 37 to 64 s each on 16 vCPUs (Intel Xeon).", "B3LYP single point for the elastic constants, 4 runs (8 atoms, 128 k-points): 34 to 93 s each on 16 vCPUs, summing to 4.3 min.", "Together these used 6.5 vCPU-hours."]}}